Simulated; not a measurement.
{"formula": "Ta2WMo3", "space_group": "Cmmm", "property": "orbital make-up of the electronic states", "method": {"name": "r²SCAN, with Löwdin's projections of the states", "program": "our DFT code", "known_error": "In our tests on 61 crystals, our DFT code and VASP agreed within 0.05 eV on a centre and 1 point on a share nine times in ten, but another choice of orbitals often changes a share by 10 to 60% of itself, and typically moves a centre by 0.1 eV, or by 0.3 for an early metal's d and 0.7 for a metal's p."}, "notes": ["Our DFT code projects the states on free atoms' orbitals, made orthogonal by Löwdin's method, and our own script averages over energy, so counts and shares are approximate.", "A shell's centre is the mean energy of the middle 80% of its filled states, over all its element's atoms, and its marks are the means around their 10% and 90% points. Its count includes its share of the bonds, so a formally empty shell has one too.", "Energies are from the Fermi level, and states are counted down to −17 eV. A shell may have gaps between its marks, so its centre is a mean and needn't be a level. Weight in a distant band can pull a mark far out, and the centre too.", "Densities of states are of both spins, and are converged to about 5%, except beside narrow peaks and in dips. Those at the Fermi level are averaged over about 0.1 eV, so beside a steep edge they take in its tail.", "The rest of the states lies in shells that aren't named, such as most elements' outer s, or in no orbital, as between the atoms. Most metals' empty p shells aren't projected on, so their neighbours' counts and shares take in part of that weight.", "These states are calculated without spin–orbit coupling, which would split Ta 5d and W 5d."], "structure": {"cell": {"a": 4.52, "b": 13.562, "c": 6.397}, "sites": [["Ta", "2a", 0, 0, 0], ["Ta", "2d", 0, 0, 0.5], ["Ta", "4i", 0, 0.3331, 0], ["W", "4j", 0, 0.3333, 0.5], ["Mo", "4l", 0, 0.5, 0.2529], ["Mo", "8n", 0, 0.1679, 0.254]], "relaxed_in": "r²SCAN", "starting_structure": "a calculated one from the Alexandria database"}, "values": {"filled_shells": {"Ta 5d": {"electrons_per_atom": 3.9, "centre_eV": -2.28, "lower_mark_eV": -4.3, "upper_mark_eV": -0.7}, "W 5d": {"electrons_per_atom": 4.8, "centre_eV": -2.62, "lower_mark_eV": -4.4, "upper_mark_eV": -0.9}, "Mo 4d": {"electrons_per_atom": 5.3, "centre_eV": -2.32, "lower_mark_eV": -4.3, "upper_mark_eV": -0.7}}, "states_at_the_fermi_level_per_eV_per_atom": 0.46, "mean_states_per_eV_per_atom_in_ranges_from_the_fermi_level": {"−1.5 to 0 eV": 1.11, "−0.3 to 0 eV": 0.5, "0 to 0.3 eV": 0.45, "0 to 1.5 eV": 0.45}, "shares_at_the_fermi_level_percent": {"Mo 4d": 50, "Ta 5d": 21, "W 5d": 9, "the rest": 20}, "states_at_the_fermi_level_per_eV_per_atom_of_its_element": {"Ta 5d": 0.29, "W 5d": 0.24, "Mo 4d": 0.46}}, "ground_state": {"method": "r²SCAN", "program": "our DFT code", "energy_above_hull_meV_per_atom": 4, "magnetic_order": "none"}, "notes_on_the_results": {"notes": ["Within 1.5 eV of the Fermi level the density of states, per eV and atom and averaged over about 0.1 eV, is highest (1.68) at −1.05 eV. It stays above half of that from −2.83 to −0.53 eV, which reaches beyond those 1.5 eV. Within 1.5 eV of the Fermi level it is lowest (0.29) at +0.95 eV."]}, "run_times": {"this_property": ["Our DFT code, r²SCAN single point with density of states (12 atoms, 384 k-points, 2,475-point k-mesh for the density of states): 51 s on 16 vCPUs (AMD EPYC)."]}}